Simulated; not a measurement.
{"formula": "CuPdF4", "space_group": "Pnc2", "property": "relaxed structure and formation energy", "method": {"name": "r²SCAN+U (U = 3 eV on Cu)", "program": "dft", "known_error": "On oxides, oxysalts and halides of mono- and divalent Cu in our tests, each left out of the fit of its elements' energies, it missed measured formation enthalpies by 0.02 eV per atom on average. Its competing phases and elements may have used any of our builds. Put on one zero, their energies agreed within 0.13 meV per atom in nine of ten, but about one magnetic run in fifty ended in another state."}, "notes": ["DFT took every step of the relaxation. No distortion of lower symmetry was looked for, except any that an order of spins or orbitals brings, so the crystal may be unstable against one.", "The hull is built from a list of measured and predicted phases of these elements, in the same method. Most of those were relaxed by a learned potential and then loosely by DFT, which in a few left the potential's cell as it was.", "The energies of the metals with a U, and of O₂, F₂ and Cl₂, each have a shift that is fitted to measured formation enthalpies.", "A label such as F1 counts that element's sites, in the structure's order.", "The formation energy is relative to Cu's fitted energy, fcc Pd (ferromagnetic in r²SCAN, unlike the real metal; the moments lower that metal by about 10 meV per Pd atom) and F₂'s fitted energy.", "Its gap is called direct or indirect in the zone of the magnetic cell, which is twice as large as the crystal's primitive cell and folds its bands.", "r²SCAN+U can choose the wrong magnetic order, or give one to a crystal that really has none.", "Where Cu is beyond divalent, the gap and the moments can be false: r²SCAN with a U gave both to LaCuO₃, whose films are paramagnetic metals (Wang et al., arXiv:2504.07369, 2025)."], "caution": "Some of these results are doubtful; see the notes after them.", "values": {"formation_energy_eV_per_atom": -1.607, "energy_above_hull_meV_per_atom": 45, "band_gap_eV": 1.6, "gap_is_direct": false, "least_direct_gap_eV": 1.65, "density_g_per_cm3": 5.45, "volume_Å3_per_atom": 12.49, "magnetic_order": "antiferromagnetic", "kind_of_order_is_decided_in_this_method": true, "net_moment_μB_per_formula_unit": 0.0, "dimensions_of_bonding": 3, "is_polar": true, "nearest_neighbours_Å": {"Cu–F": 1.92, "Pd–F": 2.15}, "neighbours": {"Cu": "6 F (2 at 1.92, 2 at 2.06 and 2 at 2.12 Å) [CuF₆ octahedron, uneven bonds, angles 84 to 94°]", "Pd": "6 F (2 at 2.15, 2 at 2.18 and 2 at 2.19 Å) [PdF₆ octahedron, angles 77 to 101°]", "F1": "2 Cu at 2.06 and 2.12 Å and 1 Pd at 2.15 Å", "F2": "1 Cu at 1.92 Å and 2 Pd at 2.18 and 2.19 Å"}, "shortest_distances_of_other_pairs_Å": {"Cu–Pd": 3.18, "Cu–Cu": 3.8, "Pd–Pd": 3.8}, "lowest_mixture_of_other_formulas": [{"formula": "CuF2", "space_group": "P2_1/c", "share_of_atoms": 0.5, "formation_energy_eV_per_atom": -1.878, "structure_is_from": "the Materials Project"}, {"formula": "PdF2", "space_group": "Pa-3", "share_of_atoms": 0.5, "formation_energy_eV_per_atom": -1.426, "structure_is_from": "the Materials Project"}], "energy_above_that_mixture_meV_per_atom": 45}, "structure": {"cell": {"a": 5.339, "b": 4.705, "c": 5.968}, "sites": [["Cu", "2a", 0, 0, 0], ["Pd", "2b", 0.5, 0, 0.2907], ["F", "4c", 0.1612, 0.2429, 0.2614], ["F", "4c", 0.2998, 0.7224, 0.5228]], "relaxed_in": "r²SCAN+U (U = 3 eV on Cu)", "before_relaxation": {"source": "a calculated one from the Alexandria database", "space_group": "Pnc2", "cell": {"a": 5.619, "b": 4.723, "c": 5.821}, "sites": [["Cu", "2a", 0, 0, 0], ["Pd", "2b", 0.5, 0, 0.3001], ["F", "4c", 0.1454, 0.2377, 0.2637], ["F", "4c", 0.3318, 0.7363, 0.5401]]}}, "notes_on_the_results": {"notes": ["Through its 6 F, Cu shares edges with 2 Pd, and corners with 4 Cu (Cu–F–Cu 131°) and 4 Pd. Through its 6 F, Pd shares edges with 2 Cu, and corners with 4 Cu and 4 Pd (Pd–F–Pd 121°).", "Started from a learned potential's guess instead, DFT relaxes the crystal into another form, which isn't clearly lower.", "The PdF₂ in the mixture lies 2 meV per atom below its usual form, which is in space group P4_2/mnm (COD 2310524).", "Another structure of this formula, one from OQMD in space group P2_1/c, lies 22 meV per atom above the crystal.", "In its magnetic order, a distortion strains the crystal by up to 0.6% and shifts atoms by up to 0.02 Å, which is averaged out in the structure that is given.", "Occupations of the d shells' natural orbitals, out of 1 for each spin, with U = 3 eV on Cu: Cu, majority 1.00 × 2, 0.99 × 3 and minority 1.00 × 3, 0.99, 0.19.", "The electrons with a U may settle in several states, and this is the lowest that a search found in this cell.", "The crystal has moments on Pd, which has no U, and in our tests on such compounds the gap in r²SCAN+U was typically a third of HSE06's."]}, "run_times": {"relaxation_and_ground_state": ["The learned potential PET-MAD, first guess at the structure, which DFT may not use (12 atoms): 13 s on 4 vCPUs (Intel Xeon).", "r²SCAN+U single point, 24 runs (12 atoms): from 12 s (36 k-points, spin-polarised, light settings) to 69 s (256 k-points, spin-polarised) on 4 vCPUs (AMD EPYC), summing to 11 min.", "r²SCAN+U single point, 25 runs (spin-polarised): from 14 s to 53 s (both of those: 24 atoms, 64 k-points, light settings) on 16 vCPUs (AMD EPYC), summing to 10 min.", "r²SCAN+U search for the lowest filling of the orbitals, 4 runs (spin-polarised, light settings): from 27 s (12 atoms, 24 k-points) to 4.8 min (12 atoms, 3×3×3 k-mesh) on 4 vCPUs (AMD EPYC), summing to 6.3 min.", "r²SCAN+U relaxation, 18 runs (spin-polarised): from 13 s (12 atoms, 120 k-points, 2 steps) to 2.8 min (24 atoms, 128 k-points, 22 steps) on 16 vCPUs (AMD EPYC), summing to 16 min.", "r²SCAN+U single point, 10 runs (spin-polarised): from 30 s (24 atoms, 4×4×4 k-mesh, light settings) to 83 s (24 atoms, 128 k-points) on 16 vCPUs (AMD EPYC), summing to 8.0 min.", "r²SCAN+U single point, 5 runs (spin-polarised, light settings): from 35 s (24 atoms, 16 k-points) to 1.8 min (12 atoms, 180 k-points) on 4 vCPUs (AMD EPYC), summing to 5.5 min.", "r²SCAN+U single point with band energies, 2 runs (24 atoms, 128 k-points, spin-polarised): 38 s (bands at 23 k-points) and 50 s (bands at 64 k-points) on 16 vCPUs (AMD EPYC).", "Together these used 11 vCPU-hours."]}}